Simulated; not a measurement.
{"formula": "KLi2(OH)3", "space_group": "P2_1/m", "property": "surface energy and band edges", "of": {"face": "(0 0 1)", "termination": "H, with O at 0.80 Å beneath it as cut"}, "method": {"name": "r²SCAN+rVV10 on a slab, with HSE06 for the band edges that are marked so", "program": "dft", "known_error": "In our tests on ten faces, ionisation energies were on average 0.4 eV off in HSE06 and 0.8 in r²SCAN, and up to 1.1 and 1.7 too low (MgO), and seven faces' affinities 0.3 and 0.4 eV off on average, and up to 0.9 and 1.2; the surface energy is untested."}, "notes": ["The band edges are the crystal's own, and leave out the face's states in the gap.", "The cut isn't flat, but goes round some atoms.", "The slab is bare and stoichiometric. A learned potential (PET-OMat) chose its cut and starting positions, from which r²SCAN+rVV10 relaxed it, with its middle held. A reconstruction may have been missed.", "The remaining notes are on the crystal's structure and ground state.", "The gap in r²SCAN+rVV10 is typically 20 to 30% too narrow, by our tests."], "caution": "Some of these results are doubtful; see the notes after them.", "structure": {"cell": {"a": 5.663, "b": 5.034, "c": 5.946, "beta": 102.48}, "sites": [["K", "2e", 0.1579, 0.25, 0.2734], ["Li", "4f", 0.3487, 0.0043, 0.8156], ["O", "2e", 0.0881, 0.25, 0.7967], ["O", "2e", 0.6182, 0.25, 0.9207], ["O", "2e", 0.6763, 0.25, 0.4203], ["H", "2e", 0.6135, 0.25, 0.5586], ["H", "2e", 0.7806, 0.25, 0.8906], ["H", "2e", 0.9687, 0.25, 0.6518]], "relaxed_in": "r²SCAN+rVV10", "starting_structure": "a calculated one from the Materials Project", "slab": {"atoms": 54, "thickness_A": 17.4, "surface_cell": {"a": 5.03, "b": 5.66, "gamma": 90.0}}}, "values": {"surface_energy_J_per_m2": 0.31, "ionisation_energy_eV": 5.12, "electron_affinity_eV": -0.37, "ionisation_energy_hse06_eV": 5.9, "electron_affinity_hse06_eV": -0.72, "gap_at_face_eV": 4.39, "empty_surface_states_below_conduction_bottom_eV": 1.09, "tensile_surface_stress_averaged_over_directions_N_per_m": 0.2, "outer_atoms_move_out_from_slab_middle_A": {"H": 0.12}}, "ground_state": {"method": "r²SCAN+rVV10", "program": "dft", "energy_above_hull_meV_per_atom": 0, "magnetic_order": "none"}, "notes_on_the_results": {"notes": ["The lowest of the face's empty states lies only 0.72 eV under the vacuum level, and so may reach well outside the face.", "The cut breaks only long contacts and hydrogen bonds, 21.0 K–O (3.13 to 3.22 Å) and 14.0 H···O (1.91 to 2.15 Å) per nm², for the two new faces together.", "The remaining notes are on the crystal's structure and ground state.", "Learned potentials relaxed some other structures of this formula and put them higher, and DFT didn't calculate them, so one may still be lower."]}, "run_times": {"this_property": ["The learned potential PET-OMat, first guess at the structure, which DFT may not use (18 atoms): 13 s on 4 vCPUs (AMD EPYC).", "The learned potential PET-OMat, screening and relaxations of candidate slabs, 3 runs (at most 128 atoms): from 3.7 min (1 face) to 23 min (16 faces) on 16 vCPUs (AMD EPYC), summing to 31 min.", "r²SCAN+rVV10 relaxation in a fixed cell, 6 runs (12 k-points, cell with vacuum): from 7 s (36 atoms, 5 steps) to 25 s (90 atoms, 4 steps) on 16 vCPUs (AMD EPYC), summing to 92 s.", "r²SCAN+rVV10 single point, 7 runs (cell with vacuum): from 9 s (36 atoms, 16 k-points) to 19 s (90 atoms, 12 k-points) on 16 vCPUs (AMD EPYC), summing to 90 s.", "r²SCAN+rVV10 single point, 5 runs: from 9 s (18 atoms, 80 k-points) to 18 s (36 atoms, 9 k-points, cell with vacuum) on 4 vCPUs (AMD EPYC), summing to 60 s.", "r²SCAN+rVV10 single point with band energies, 3 runs (cell with vacuum): from 23 s (54 atoms, 16 k-points, bands at 28 k-points) to 29 s (90 atoms, 12 k-points, bands at 22 k-points) on 16 vCPUs (AMD EPYC), summing to 75 s.", "r²SCAN+rVV10 single point with band energies, 2 runs (18 atoms, bands at 1 k-point): 7 s (36 k-points) and 7 s (40 k-points) on 4 vCPUs (AMD EPYC).", "HSE06 single point with band energies (18 atoms, 36 k-points, bands at 1 k-point): 9 s on 16 vCPUs (AMD EPYC).", "HSE06 single point, 3 runs (cell with vacuum): from 19 s (36 atoms, 9 k-points) to 38 s (54 atoms, 6 k-points) on 16 vCPUs (AMD EPYC), summing to 79 s.", "Together these used 9.9 vCPU-hours.", "These runs were for 3 cuts of its faces together."]}}